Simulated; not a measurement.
{"formula": "YbAs", "space_group": "Fm-3m", "property": "relaxed structure and ground state", "method": {"name": "PBE+D3", "program": "dft", "in_general": "The crystal is relaxed with density functional theory in a plane-wave PAW code, using PBE+D3, with spin. That is PBE, a GGA functional, with the D3(BJ) correction for dispersion forces. DFT starts from a learned potential's guess (PET-MAD or PET-OMat) where that lies near the starting structure, and from the starting structure too where the guess goes far. A few collinear magnetic orders are tried wherever a moment survives, and the relaxation keeps the starting symmetry unless such an order lowers it. All this is at 0 K, for perfectly ordered crystals, without zero-point energy, spin–orbit coupling or a Hubbard U."}, "notes": ["Yb's 4f electrons are in the valence. Functionals often place such levels poorly, and we haven't tested PBE+D3 on them."], "structure": {"cell": {"a": 5.713}, "sites": [["Yb", "4a", 0, 0, 0], ["As", "4b", 0.5, 0.5, 0.5]], "relaxed_in": "PBE+D3", "starting_structure": "a measured one from the Crystallography Open Database", "before_relaxation": {"space_group": "Fm-3m", "cell": {"a": 5.698}, "sites": [["Yb", "4a", 0, 0, 0], ["As", "4b", 0.5, 0.5, 0.5]]}}, "values": {"volume_Å3_per_atom": 23.3, "density_g_per_cm3": 8.84, "formation_energy_eV_per_atom": -1.182, "band_gap_eV": 0.0, "magnetic_order": "none"}, "measured": ["Measured at an unlisted temperature: a = 5.698 Å (Wyckoff, Crystal Structures, volume 1, 1963; COD 9008770). The relaxed volume is 0.8% larger."], "notes_on_the_results": {"notes": ["Relaxed YbAs: space group Fm-3m, 2 atoms in the primitive cell, 23.30 Å³ per atom, 8.84 g/cm³", "Neighbours: Yb has 6 As at 2.86 Å [YbAs₆ octahedron]. As has 6 Yb at 2.86 Å.", "Formation energy: −1.182 eV per atom, from fcc Yb (space group Fm-3m) and grey As (space group R-3m).", "Magnetism: no moments. No lower state came from starting with parallel or opposed spins.", "Band gap (PBE+D3): none, so it is a metal. The density of states at the Fermi level, averaged over about 0.1 eV, is 1.53 per eV per atom."]}, "run_times": {"this_calculation": ["PBE+D3 single point, 8 runs: from 1 s (2 atoms, 11×11×11 k-mesh, light settings) to 1.7 min (4 atoms, 864 k-points, spin-polarised, light settings) on 4 vCPUs (Intel Xeon), summing to 2.4 min.", "PBE+D3 relaxation, 2 runs (2 atoms): 7 s (12×12×12 k-mesh, 5 steps) and 9 s (17×17×17 k-mesh, 4 steps) on 4 vCPUs (Intel Xeon).", "PBE+D3 single point with band energies (2 atoms, 1,024 k-points, bands at 145 k-points): 3 s on 4 vCPUs (Intel Xeon).", "s-dftd3, D3 dispersion energies at several volumes (2 atoms): 1 s on 4 vCPUs (AMD EPYC).", "Together these used 11 vCPU-minutes."]}}